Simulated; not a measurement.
{"formula": "Fe2Pd3Cu", "space_group": "P4/mmm", "property": "orbital make-up of the electronic states", "method": {"name": "r²SCAN, with Löwdin's projections of the states", "program": "our DFT code", "known_error": "In our tests on 61 crystals, our DFT code and VASP agreed within 0.05 eV on a centre and 1 point on a share nine times in ten, but another choice of orbitals often changes a share by 10 to 60% of itself, and typically moves a centre by 0.1 eV, or by 0.3 for an early metal's d and 0.7 for a metal's p."}, "notes": ["Our DFT code projects the states on free atoms' orbitals, made orthogonal by Löwdin's method, and our own script averages over energy, so counts and shares are approximate.", "A shell's centre is the mean energy of the middle 80% of its filled states, over all its element's atoms, and its marks are the means around their 10% and 90% points. Its count includes its share of the bonds, so a formally empty shell has one too.", "Energies are from the Fermi level, and states are counted down to −12 eV. A shell may have gaps between its marks, so its centre is a mean and needn't be a level. Weight in a distant band can pull a mark far out, and the centre too.", "Densities of states are of both spins, and are converged to about 5%, except beside narrow peaks and in dips. Those at the Fermi level are averaged over about 0.1 eV, so beside a steep edge they take in its tail.", "The rest of the states lies in shells that aren't named, such as most elements' outer s, or in no orbital, as between the atoms. Most metals' empty p shells aren't projected on, so their neighbours' counts and shares take in part of that weight.", "The remaining notes are on the crystal's structure and ground state.", "r²SCAN puts the magnetic metals Cr, Fe and Co too low in energy beside many of their compounds, so one that has been made can seem unstable, most of all where that element is among its competing phases.", "r²SCAN can give a metal moments that are too large, or that the real one lacks, and can choose the wrong order."], "values": {"filled_shells": {"Fe 3d": {"electrons_per_atom": 6.5, "centre_eV": -3.31, "lower_mark_eV": -5.3, "upper_mark_eV": -0.7}, "Pd 4d": {"electrons_per_atom": 9.4, "centre_eV": -3.27, "lower_mark_eV": -5.2, "upper_mark_eV": -1.3}, "Cu 3d": {"electrons_per_atom": 9.8, "centre_eV": -2.24, "lower_mark_eV": -4.0, "upper_mark_eV": -1.1}}, "states_at_the_fermi_level_per_eV_per_atom": 0.66, "mean_states_per_eV_per_atom_in_ranges_from_the_fermi_level": {"−1.5 to 0 eV": 1.06, "−0.3 to 0 eV": 0.77, "0 to 0.3 eV": 0.54, "0 to 1.5 eV": 0.67}, "shares_at_the_fermi_level_percent": {"Fe 3d": 50, "Pd 4d": 22, "Cu 3d": 5, "the rest": 23}, "states_at_the_fermi_level_per_eV_per_atom_of_its_element": {"Fe 3d": 1.0, "Pd 4d": 0.29, "Cu 3d": 0.21}}, "structure": {"cell": {"a": 2.739, "c": 10.857}, "sites": [["Fe", "2g", 0, 0, 0.1698], ["Pd", "1c", 0.5, 0.5, 0], ["Pd", "2h", 0.5, 0.5, 0.3355], ["Cu", "1b", 0, 0, 0.5]], "relaxed_in": "r²SCAN", "starting_structure": "a calculated one from the Alexandria database"}, "ground_state": {"method": "r²SCAN", "program": "our DFT code", "energy_above_hull_meV_per_atom": 28, "magnetic_order": "ferromagnetic"}, "notes_on_the_results": {"notes": ["Within 1.5 eV of the Fermi level the density of states, per eV and atom and averaged over about 0.1 eV, is highest (1.79) at the lower end of that range. Within 1.5 eV of the Fermi level it is lowest (0.45) at +0.55 eV."]}, "run_times": {"this_property": ["Our DFT code, r²SCAN single point with density of states (6 atoms, 676 k-points, 3,456-point k-mesh for the density of states, spin-polarised): 33 s on 16 vCPUs (AMD EPYC)."]}}